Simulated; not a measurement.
{"formula": "La6MoO12", "space_group": "R-3", "property": "phonon spectrum", "method": {"name": "harmonic phonons by finite displacements in r²SCAN", "program": "The DFT code for the forces and phonopy 4.13 for the interpolation, with our own scripts for the force constants and sums", "known_error": "In our tests of r²SCAN on insulators without moments, the highest optical frequency at Γ, without any longitudinal shift, was typically 1.3% from the measured one (91 crystals) and the entropy at 298 K 1.2% (62), with nine in ten within about 6 and 4%, but one soft polar mode was 30% too low."}, "notes": ["The force constants are from frozen waves at 4 distinct wavevectors, on a superlattice that is at least 13 Å across.", "The LO–TO splitting is from Born charges and ε∞ found by perturbation theory with r²SCAN.", "The sums over the modes are given whether or not the crystal survives to each temperature, and leave out anharmonicity and thermal expansion.", "An instability between the calculated wavevectors could be missed, as could a weak one to a uniform strain.", "The Debye temperature is that of a Debye spectrum with the same mean frequency, and can lie far from the usual one, which rests on the sound waves.", "The dispersion's lines are in the reciprocal axes of the conventional cell, and run from Γ up to the wave that doubles the primitive cell. A point with * is interpolated, which is least sure for the lowest branches, and can make a real mode imaginary. At ζ = 0 the longitudinal modes have their shift for that direction.", "Wavevectors q are in the reciprocal axes of the conventional cell. After ≡ comes the shortest equivalent one.", "The remaining notes are on the crystal's structure and ground state.", "The gap in r²SCAN is typically 20 to 30% too narrow, by our tests."], "structure": {"cell": {"a": 10.294, "c": 9.939}, "sites": [["La", "18f", 0.0482, 0.2566, 0.6486], ["Mo", "3a", 0, 0, 0], ["O", "18f", 0.0375, 0.2277, 0.4046], ["O", "18f", 0.0403, 0.1754, 0.8939]], "relaxed_in": "r²SCAN", "starting_structure": "a calculated one from the Alexandria database"}, "values": {"has_imaginary_modes": false, "highest_frequency_cm-1": 725, "optical_frequencies_at_gamma_cm-1": [84, 84, 96, 102, 102, 107, 120, 120, 126, 131, 131, 154, 167, 168, 168, 177, 177, 190, 209, 213, 213, 216, 216, 251, 281, 281, 281, 282, 282, 287, 310, 310, 311, 311, 328, 349, 349, 356, 365, 384, 388, 401, 401, 440, 466, 466, 479, 479, 510, 525, 525, 568, 568, 722], "frequencies_at_zone_boundary_cm-1": {"q = (1/2, 0, 1/2)": [63, 64, 69, 70, 83, 90, 94, 102, 114, 116, 125, 126, 132, 134, 141, 149, 168, 175, 180, 184, 187, 205, 205, 210, 212, 224, 259, 267, 271, 280, 283, 285, 292, 310, 322, 323, 333, 346, 359, 368, 377, 383, 389, 391, 405, 419, 444, 464, 473, 478, 502, 525, 548, 549, 577, 616, 722], "q = (0, 1/2, 1)": [64, 68, 76, 85, 90, 94, 95, 107, 112, 118, 118, 123, 126, 135, 143, 152, 156, 173, 175, 181, 187, 196, 197, 211, 211, 237, 256, 268, 270, 276, 286, 287, 288, 305, 323, 334, 338, 343, 348, 351, 376, 387, 391, 399, 399, 430, 455, 459, 462, 469, 514, 544, 549, 554, 559, 627, 722], "q = (0, 0, 3/2) ≡ (0, 1, 1/2)": [72, 72, 93, 93, 93, 98, 98, 106, 107, 114, 114, 118, 127, 127, 135, 135, 160, 170, 170, 180, 190, 198, 208, 208, 211, 211, 263, 263, 275, 275, 278, 284, 288, 312, 312, 338, 348, 357, 357, 358, 358, 358, 390, 390, 446, 453, 457, 457, 459, 459, 465, 537, 566, 566, 600, 600, 721]}, "dispersion_cm-1": {"(ζ, 0, 0)": {"ζ = 0": [0, 0, 0, 84, 84, 96, 102, 107, 111, 120, 120, 126, 131, 154, 162, 167, 168, 176, 177, 177, 190, 209, 213, 215, 216, 216, 251, 281, 281, 282, 282, 287, 292, 310, 310, 311, 328, 348, 349, 356, 365, 384, 388, 401, 401, 440, 446, 466, 479, 479, 510, 510, 525, 568, 568, 632, 722], "ζ = 3/4*": [65, 69, 78, 81, 85, 89, 97, 101, 114, 118, 121, 125, 132, 136, 145, 152, 157, 166, 174, 178, 190, 194, 197, 205, 226, 238, 258, 263, 273, 275, 282, 285, 294, 311, 315, 329, 340, 345, 347, 358, 369, 377, 392, 398, 403, 435, 453, 459, 464, 470, 513, 533, 544, 556, 581, 617, 723], "ζ = 3/2": [64, 68, 76, 85, 90, 94, 95, 107, 112, 118, 118, 123, 126, 135, 143, 152, 156, 173, 175, 181, 187, 196, 197, 211, 211, 237, 256, 268, 270, 276, 286, 287, 288, 305, 323, 334, 338, 343, 348, 351, 376, 387, 391, 399, 399, 430, 455, 459, 462, 469, 514, 544, 549, 554, 559, 627, 722]}, "(ζ, ζ, 0)": {"ζ = 0": [0, 0, 0, 84, 84, 96, 102, 107, 111, 120, 120, 126, 131, 154, 162, 167, 168, 176, 177, 177, 190, 209, 213, 215, 216, 216, 251, 281, 281, 282, 282, 287, 292, 310, 310, 311, 328, 348, 349, 356, 365, 384, 388, 401, 401, 440, 446, 466, 479, 479, 510, 510, 525, 568, 568, 632, 722], "ζ = 1/3*": [53, 57, 78, 83, 89, 94, 102, 104, 110, 113, 120, 124, 128, 133, 144, 154, 161, 174, 179, 184, 191, 193, 200, 212, 214, 235, 256, 264, 270, 277, 282, 289, 292, 305, 318, 329, 335, 350, 353, 356, 378, 385, 386, 397, 402, 421, 452, 460, 467, 472, 514, 537, 539, 559, 565, 627, 724], "ζ = 1/2": [64, 68, 76, 85, 90, 94, 95, 107, 112, 118, 118, 123, 126, 135, 143, 152, 156, 173, 175, 181, 187, 196, 197, 211, 211, 237, 256, 268, 270, 276, 286, 287, 288, 305, 323, 334, 338, 343, 348, 351, 376, 387, 391, 399, 399, 430, 455, 459, 462, 469, 514, 544, 549, 554, 559, 627, 722]}, "(0, 0, ζ)": {"ζ = 0": [0, 0, 0, 84, 84, 96, 102, 102, 107, 120, 120, 126, 131, 131, 163, 167, 168, 168, 177, 177, 190, 209, 213, 213, 216, 216, 270, 281, 281, 282, 282, 287, 310, 310, 311, 311, 321, 349, 349, 356, 365, 377, 388, 401, 401, 440, 466, 466, 479, 479, 486, 525, 525, 568, 568, 600, 722], "ζ = 3/4*": [62, 62, 80, 80, 80, 87, 92, 92, 115, 115, 130, 135, 135, 138, 142, 158, 160, 160, 177, 177, 189, 197, 197, 205, 231, 231, 266, 266, 271, 281, 281, 282, 315, 315, 315, 329, 329, 335, 347, 361, 361, 372, 396, 400, 400, 439, 454, 454, 473, 473, 503, 541, 541, 554, 593, 593, 719], "ζ = 3/2": [72, 72, 93, 93, 93, 98, 98, 106, 107, 114, 114, 118, 127, 127, 135, 135, 160, 170, 170, 180, 190, 198, 208, 208, 211, 211, 263, 263, 275, 275, 278, 284, 288, 312, 312, 338, 348, 357, 357, 358, 358, 358, 390, 390, 446, 453, 457, 457, 459, 459, 465, 537, 566, 566, 600, 600, 721]}}, "density_of_states": {"bin_width_cm-1": 40, "percent_of_modes": [0, 5, 13, 10, 10, 7, 7, 9, 8, 8, 3, 7, 2, 5, 2, 2, 0, 0, 2]}, "mean_frequency_cm-1": 284, "mean_frequency_by_element_cm-1": {"La": 138, "Mo": 239, "O": 361}, "debye_temperature_of_the_mean_frequency_K": 545, "widest_gap_cm-1": 86, "branch_groups": [{"branches": 26, "range_cm-1": [0, 239], "kinetic_energy_percent": {"La": 66, "O": 28}}, {"branches": 30, "range_cm-1": [251, 632], "kinetic_energy_percent": {"O": 92}}, {"branches": 1, "range_cm-1": [718, 725], "kinetic_energy_percent": {"O": 100}}], "zero_point_energy_meV_per_atom": 52.8, "vibrational_free_energy_meV_per_atom": {"50 K": 53, "100 K": 50, "200 K": 38, "298 K": 18, "600 K": -85, "1000 K": -277}, "vibrational_entropy_J_per_K_mol_atoms": {"50 K": 1.9, "100 K": 6.7, "200 K": 16.3, "298 K": 24.0, "600 K": 39.8, "1000 K": 52.1}, "isochoric_heat_capacity_J_per_K_mol_atoms": {"50 K": 4.2, "100 K": 10.1, "200 K": 17.5, "298 K": 20.8, "600 K": 23.7, "1000 K": 24.5}, "isochoric_specific_heat_at_298_K_J_per_g_K": 0.353, "mean_on_site_force_constant_N_per_m": {"La": 199, "Mo": 427, "O": 142}, "rms_displacement_along_one_axis_at_298_K_Å": {"La": 0.073, "Mo": 0.064, "O": 0.09}, "rms_displacement_along_one_axis_at_0_K_Å": {"La": 0.033, "Mo": 0.032, "O": 0.06}, "rms_displacement_by_axis_at_298_K_Å": {"La": {"c": 0.073, "perpendicular to c": 0.074}, "Mo": {"c": 0.065, "perpendicular to c": 0.063}, "O": {"c": 0.088, "perpendicular to c": 0.091}}}, "ground_state": {"method": "r²SCAN", "program": "dft", "energy_above_hull_meV_per_atom": 8, "magnetic_order": "none"}, "notes_on_the_results": {"notes": ["The optical frequencies at Γ are without the shift of the longitudinal modes, which takes none above the highest.", "The zone's boundary is listed only where a wave doubles the cell. The softest mode there has 80% of its kinetic energy on La and 12% on Mo, and moves the atoms mostly perpendicular to c. La moves furthest."]}, "run_times": {"this_property": ["r²SCAN single point (19 atoms, 4×4×4 k-mesh): 18 s on 4 vCPUs (AMD EPYC).", "r²SCAN single point, 91 runs: from 11 s (19 atoms, 4×4×4 k-mesh) to 40 s (38 atoms, 32 k-points) on 16 vCPUs (AMD EPYC), summing to 38 min.", "r²SCAN DFPT permittivity and Born charges with their ground state (19 atoms, 54 k-points, further k-points of its own for the field's response): 15 s on 16 vCPUs (AMD EPYC).", "phonopy, phonon spectrum and thermal properties from given force constants (19 atoms): 4 s on 4 vCPUs (AMD EPYC).", "phonopy, phonon density of states from given force constants (19 atoms): 3 s on 4 vCPUs (AMD EPYC).", "phonopy, phonon dispersion from given force constants (19 atoms): 2 s on 4 vCPUs (AMD EPYC).", "Together these used 10 vCPU-hours."]}}